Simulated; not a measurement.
{"material": "ZrO2 with Ce on 6.25% of the cation sites, as a (001) film at -2% biaxial strain", "series": ["Fluorite oxides with 2 Ce on cation sites, in a cell of 32 formula units, as a (001) film at -2% strain: the host changes", "ZrO2 with 2 X on cation sites, in a cell of 32 formula units, as a (001) film at -2% strain: the element X changes", "ZrO2 with 2 Ce on cation sites, in a cell of 32 formula units, as a (001) film: the strain changes", "ZrO2 with n Ce on cation sites, in a cell of 32 formula units, as a (001) film at -2% strain: the number n changes"], "method": "Plane-wave PAW DFT in our DFT code, with static nuclei, in a neutral periodic cell of 32 formula units, Zr30Ce2O64. Structures were searched with the learned potential PET-MAD, which also proposed the steps, and relaxed on r²SCAN+rVV10's forces at the k-point (¼, ¼, ¼). Values in r²SCAN, PBEsol and LDA are each relaxed again in that functional, on its own lattice, and HSE06's are single points on the r²SCAN+rVV10 structures. Energies, gaps and charges are taken on four k-points that include Γ, after a search for lower electronic states, which also tries spin in the main method, and in the others if the gap is narrow. A gap is between the last filled and the first empty level there, a defect's included. The smooth cutoff is centred at 570 eV, or 510 eV in HSE06. The film is a bulk cell with no surfaces, whose plane is held at this strain from the same composition's stress-free polar phase (positive is tensile). It can stretch and shear out of that plane. The polar phase's long axis is a, its polar and spacer layers alternate along b, and its polar axis is c. Space groups are those of the pure oxides. The starting state was tested for a plateau by relaxing its atoms further, towards 0.001 eV/Å, and then its cell if they moved, and any fall of over 0.5 meV per formula unit was kept. The reversed states and any minimum on a route weren't tested so. The cations are in one fixed quasi-random arrangement. Coordinations are Hoppe's effective ones, with their weighted bond lengths. The dopants' and vacancies' sites aren't searched again in the reversed state, so it can differ in energy. Uniform reversal is a climbing elastic band on which the rows of anions along c are held in step, as is the ions' net shift along a and b. The atoms are otherwise free. A barrier is its top over the starting state. That top wasn't tested for a second unstable direction, so a lower way may lie beside it. The polarisation is half the charge that a reversal moves along c, by Berry phases. Those phases, and the images' and the reversed state's energies, are at (¼, ¼, ¼). The steepest slope is the field along c at which the band's own path would run downhill throughout. Nothing is relaxed in a field, so it only estimates the intrinsic coercive field. Real films switch by nuclei and moving walls, at lower fields. The free path holds no atoms, and its barrier depends on the cell's size. It was searched with PET-MAD, on which its way between the saddles rests. The other methods have only the saddle that is highest in the main one.", "known_errors": ["The checks against measurements give mean differences, for r²SCAN+rVV10 unless another method is named. Our marks were set beforehand. A value's is in brackets, and changes between compositions or stresses have to be within 50% of their size, with 80% going the right way.", "The polarisation by the tetragonal route, against spontaneous ones inferred from Y-doped HfO2 films: 12% off on 3 values (mark 20%). This met our marks.", "That polarisation, against √3 times the remanent one of (111) HfO2 films with Ce, Y or Zr: 2.1 times as large on 5 values (mark 20%); the changes are 46% off; 2 of 2 go the right way. This missed our marks. A remanent value counts only the part of a film that is polar and switches.", "The steepest slope of a uniform reversal's energy against its polarisation, on the route where it's least, against the coercive fields along c of (111) HfO2 films with Ce, Y or Zr: 7.7 times as large on 5 values (mark 50%). This missed our marks. Films switch by nuclei and moving walls.", "Barriers have no measured values. Other dopants weren't checked, nor the effects of vacancies or strain.", "VASP's r²SCAN+rVV10 differs by 4% on 22 barriers (of 74 meV per formula unit on average).", "In undoped crystals, on 24 barriers (of 106 meV per formula unit on average), the differences from the RPA are 5% for r²SCAN+rVV10, 7% for r²SCAN, 5% for PBEsol, 9% for LDA and 12% for HSE06.", "The free path is searched twice, the second time harder, and the lower sound one is kept. ", "Our DFT code warns that the Berry phases' mesh is coarse, but 2×2×4 k-points changed 15 polarisations by 0.3% at most.", "Another quasi-random arrangement of the dopants changed 48 uniform barriers by 11% on average, and 37 meV per formula unit at most."], "starting_state": {"r²SCAN+rVV10": {"a_b_c_A": [5.183, 4.986, 5.182], "angles_deg": [89.6, 90.0, 90.0], "volume_per_cation_site_A3": 33.48, "by_element": {"Ce": {"coordination": 6.7, "bond_A": 2.249, "bader_charge_e": 2.41}, "Zr": {"coordination": 6.8, "bond_A": 2.133, "bader_charge_e": 2.69}, "O": {"coordination": 3.4, "bond_A": 2.136, "bader_charge_e": -1.33}}, "mean_anion_shifts_from_fluorite_A": {"tetragonal_along_a": 0.339, "polar_along_c": 0.294, "antipolar_along_c": 0.291}, "mean_stress_in_the_plane_GPa": -9.5}, "gap_eV": {"r²SCAN+rVV10": 2.46, "HSE06": 4.11}}, "uniform_reversal": {"by the tetragonal structure": {"motion": "The threefold oxygens go back through their fluorite sites, and the same layers end polar.", "barrier_meV_per_formula_unit": {"r²SCAN+rVV10": 34.8, "r²SCAN": 34.4, "PBEsol": 30.7, "HSE06": 31.5}, "polarisation_uC_per_cm2": {"r²SCAN+rVV10": 57.3, "r²SCAN": 55.8, "PBEsol": 57.4, "LDA": 57.9}, "steepest_slope_as_a_field_there_and_back_MV_per_cm": {"r²SCAN+rVV10": [9.4, 8.9], "r²SCAN": [9.2, 8.7], "PBEsol": [8.6, 8.1], "LDA": [10.0, 9.9]}, "reversed_state's_energy_meV_per_formula_unit": {"r²SCAN+rVV10": 2.8, "r²SCAN": 2.8, "PBEsol": 2.5, "LDA": 2.7}, "r²SCAN+rVV10": {"tetragonal_minimum": "yes", "anions'_mean_travel_against_the_cations_A": 0.587, "effective_charge_of_an_anion_over_that_travel_e": -2.04, "images": {"charge_switched_uC_per_cm2": [0.0, 7.5, 15.8, 26.7, 33.4, 43.3, 57.2, 71.2, 81.0, 88.1, 98.9, 107.0, 114.5], "energy_meV_per_formula_unit": [0.0, 7.0, 22.8, 33.8, 30.2, 16.5, 5.0, 16.8, 30.7, 34.6, 24.2, 9.5, 2.8], "largest_force_left_eV_per_A": 0.04}}, "top": {"r²SCAN+rVV10": {"a_b_c_A": [5.183, 4.986, 5.185], "angles_deg": [90.5, 90.0, 90.0], "volume_per_cation_site_A3": 33.5, "by_element": {"Ce": {"coordination": 7.2, "bond_A": 2.268, "bader_charge_e": 2.41}, "Zr": {"coordination": 6.5, "bond_A": 2.129, "bader_charge_e": 2.69}, "O": {"coordination": 3.3, "bond_A": 2.135, "bader_charge_e": -1.34}}, "mean_anion_shifts_from_fluorite_A": {"tetragonal_along_a": 0.282, "polar_along_c": -0.148, "antipolar_along_c": -0.115}, "mean_stress_in_the_plane_GPa": -9.7}, "gap_eV": {"r²SCAN+rVV10": 2.6, "HSE06": 4.18}}}, "with the layers changing roles": {"motion": "The spacer layers turn polar as the polar ones turn into spacers. Halfway is the Pbcn structure, or the tetragonal one where the antipolar shift vanishes.", "barrier_meV_per_formula_unit": {"r²SCAN+rVV10": 33.8, "r²SCAN": 33.6, "PBEsol": 29.9, "HSE06": 30.8}, "polarisation_uC_per_cm2": {"r²SCAN+rVV10": 57.2, "r²SCAN": 55.8, "PBEsol": 57.3, "LDA": 57.9}, "steepest_slope_as_a_field_there_and_back_MV_per_cm": {"r²SCAN+rVV10": [9.1, 9.1], "r²SCAN": [8.9, 8.9], "PBEsol": [8.2, 8.2], "LDA": [9.5, 9.5]}, "reversed_state's_energy_meV_per_formula_unit": {"r²SCAN+rVV10": 0.0, "r²SCAN": 0.0, "PBEsol": 0.0, "LDA": 0.0}, "antipolar_shift_near_halfway_A": {"r²SCAN+rVV10": 0.0, "r²SCAN": 0.0, "PBEsol": 0.0, "LDA": 0.0}, "r²SCAN+rVV10": {"anions'_mean_travel_against_the_cations_A": 0.587, "effective_charge_of_an_anion_over_that_travel_e": -2.04, "images": {"charge_switched_uC_per_cm2": [0.0, 12.1, 27.0, 35.5, 43.9, 52.2, 57.4, 62.2, 70.2, 78.5, 87.4, 102.4, 114.4], "energy_meV_per_formula_unit": [0.0, 15.6, 33.8, 27.9, 16.2, 7.9, 6.6, 7.9, 15.8, 27.4, 33.8, 15.6, 0.0], "largest_force_left_eV_per_A": 0.03}}, "top": {"r²SCAN+rVV10": {"a_b_c_A": [5.183, 4.986, 5.183], "angles_deg": [89.7, 90.0, 90.0], "volume_per_cation_site_A3": 33.48, "by_element": {"Ce": {"coordination": 7.2, "bond_A": 2.268, "bader_charge_e": 2.41}, "Zr": {"coordination": 6.5, "bond_A": 2.129, "bader_charge_e": 2.69}, "O": {"coordination": 3.3, "bond_A": 2.135, "bader_charge_e": -1.34}}, "mean_anion_shifts_from_fluorite_A": {"tetragonal_along_a": 0.281, "polar_along_c": -0.145, "antipolar_along_c": 0.111}, "mean_stress_in_the_plane_GPa": -9.7}, "gap_eV": {"r²SCAN+rVV10": 2.63, "HSE06": 4.21}}}, "across the cation planes": {"motion": "The threefold oxygens go on through a plane of cations, by the Pbcm structure. That moves charge the opposite way to the other two routes.", "barrier_meV_per_formula_unit": {"r²SCAN+rVV10": 112.3, "r²SCAN": 123.9, "PBEsol": 115.1, "HSE06": 141.7}, "polarisation_uC_per_cm2": {"r²SCAN+rVV10": 66.8, "r²SCAN": 67.6, "PBEsol": 67.3, "LDA": 68.7}, "steepest_slope_as_a_field_there_and_back_MV_per_cm": {"r²SCAN+rVV10": [15.5, 14.9], "r²SCAN": [16.1, 16.0], "PBEsol": [16.2, 16.2]}, "reversed_state's_energy_meV_per_formula_unit": {"r²SCAN+rVV10": -0.1, "r²SCAN": -0.1, "PBEsol": -0.2, "LDA": -0.2}, "no_field": "In LDA the band takes another way, or is too irregular for one.", "r²SCAN+rVV10": {"anions'_mean_travel_against_the_cations_A": 0.709, "effective_charge_of_an_anion_over_that_travel_e": -1.97, "images": {"charge_switched_uC_per_cm2": [0.0, 8.6, 18.9, 31.7, 56.3, 65.4, 77.1, 96.4, 114.8, 125.1, 133.6], "energy_meV_per_formula_unit": [0.0, 7.8, 32.6, 73.3, 112.5, 107.8, 111.8, 87.4, 32.1, 7.4, -0.1], "largest_force_left_eV_per_A": 0.08}}, "top": {"r²SCAN+rVV10": {"a_b_c_A": [5.183, 4.986, 5.131], "angles_deg": [90.0, 89.9, 90.0], "volume_per_cation_site_A3": 33.15, "by_element": {"Ce": {"coordination": 6.5, "bond_A": 2.256, "bader_charge_e": 2.4}, "Zr": {"coordination": 6.3, "bond_A": 2.126, "bader_charge_e": 2.67}, "O": {"coordination": 3.1, "bond_A": 2.122, "bader_charge_e": -1.33}}, "mean_anion_shifts_from_fluorite_A": {"tetragonal_along_a": 0.394, "polar_along_c": 0.589, "antipolar_along_c": 0.596}, "mean_stress_in_the_plane_GPa": -5.3}, "gap_eV": {"r²SCAN+rVV10": 2.37, "HSE06": 3.99}}}}, "easiest_uniform_route": {"r²SCAN+rVV10": "with the layers changing roles or by the tetragonal structure (within 2 meV)", "r²SCAN": "with the layers changing roles or by the tetragonal structure (within 2 meV)", "PBEsol": "with the layers changing roles or by the tetragonal structure (within 2 meV)", "HSE06": "with the layers changing roles or by the tetragonal structure (within 2 meV)"}, "lowest_free_path_found": {"search": "PET-MAD relaxed 14 paths, towards 3 reversed states. The one that was kept, by its r²SCAN+rVV10 top, began as the route with the layers changing roles, taken as a moving front. It has 2 high summits in PET-MAD, of which r²SCAN+rVV10 refined 1.", "barrier_meV_per_formula_unit": {"r²SCAN+rVV10": 31.1, "r²SCAN": 31.2, "PBEsol": 27.3, "LDA": 21.0, "HSE06": 28.8}, "r²SCAN+rVV10": {"barrier_eV_per_cell": 1.0, "barrier_over_the_lowest_uniform_one": 0.92, "rows_of_oxygen_at_the_top": {"under a fifth of the way": 8, "on their way": 7, "over four fifths of the way": 1}}, "top": {"r²SCAN+rVV10": {"a_b_c_A": [5.183, 4.986, 5.186], "angles_deg": [89.0, 90.1, 90.0], "volume_per_cation_site_A3": 33.5, "by_element": {"Ce": {"coordination": 7.4, "bond_A": 2.279, "bader_charge_e": 2.41}, "Zr": {"coordination": 6.6, "bond_A": 2.13, "bader_charge_e": 2.69}, "O": {"coordination": 3.3, "bond_A": 2.137, "bader_charge_e": -1.34}}, "mean_anion_shifts_from_fluorite_A": {"tetragonal_along_a": 0.281, "polar_along_c": 0.147, "antipolar_along_c": 0.114}, "mean_stress_in_the_plane_GPa": -9.5}, "gap_eV": {"r²SCAN+rVV10": 2.58, "HSE06": 4.13}}}, "changes": {"from": "ZrO2 with Ce on 6.25% of the cation sites, as a (001) film at 0% biaxial strain", "the barrier to uniform reversal by the tetragonal structure, in meV per formula unit": {"r²SCAN+rVV10": 0.3, "r²SCAN": 0.7, "PBEsol": -2.5, "HSE06": -2.1, "methods_agree_on_the_sign": "too close to tell"}, "the barrier to uniform reversal with the layers changing roles, in meV per formula unit": {"r²SCAN+rVV10": 0.2, "r²SCAN": 0.8, "PBEsol": -2.5, "HSE06": -1.8, "methods_agree_on_the_sign": "too close to tell"}, "the barrier to uniform reversal across the cation planes, in meV per formula unit": {"r²SCAN+rVV10": -19.7, "r²SCAN": -21.6, "PBEsol": -22.4, "HSE06": -24.8, "methods_agree_on_the_sign": "yes among these, but there is no value in LDA"}, "the barrier on the lowest free path found, in meV per formula unit": {"r²SCAN+rVV10": -1.2, "r²SCAN": -0.5, "PBEsol": -3.8, "LDA": -6.6, "HSE06": -2.7, "methods_agree_on_the_sign": "too close to tell"}, "the polarisation that reverses by the tetragonal structure, in μC/cm²": {"r²SCAN+rVV10": 6.4, "r²SCAN": 7.0, "PBEsol": 6.0, "methods_agree_on_the_sign": "yes"}, "the polarisation that reverses across the cation planes, in μC/cm²": {"r²SCAN+rVV10": -1.5, "r²SCAN": -2.2, "PBEsol": -1.1, "LDA": 0.2, "methods_agree_on_the_sign": "too close to tell"}}, "r²SCAN+rVV10_structure_at_the_top_with_the_layers_changing_roles": {"cell_A": [[10.366, 0.0, 0.0], [0.0, 9.972, 0.0], [-0.009, 0.057, 10.365]], "fractional_positions": {"Ce": "0.0027 0.0005 0.0232; 0.2444 0.5019 0.2716", "Zr": "0.0091 0.9980 0.5281; 0.9896 0.2584 0.2820; 0.9918 0.2584 0.7776; 0.0028 0.4991 0.0245; 0.0109 0.4953 0.5304; 0.9879 0.7580 0.2796; 0.9922 0.7514 0.7735; 0.2414 0.9970 0.2798; 0.2444 0.9970 0.7753; 0.2583 0.2521 0.0235; 0.2614 0.2565 0.5286; 0.2434 0.4970 0.7793; 0.2606 0.7600 0.0287; 0.2582 0.7568 0.5307; 0.5082 0.9979 0.0283; 0.5102 0.9965 0.5301; 0.4929 0.2514 0.2775; 0.4937 0.2550 0.7783; 0.5069 0.4957 0.0290; 0.5084 0.4988 0.5287; 0.4935 0.7587 0.2806; 0.4913 0.7545 0.7798; 0.7430 0.0009 0.2787; 0.7416 0.9939 0.7792; 0.7562 0.2555 0.0301; 0.7587 0.2576 0.5306; 0.7411 0.4978 0.2795; 0.7404 0.4962 0.7793; 0.7546 0.7507 0.0286; 0.7583 0.7559 0.5276", "O": "0.1636 0.1141 0.1308; 0.0820 0.1063 0.3726; 0.1687 0.1054 0.6204; 0.0993 0.1166 0.8693; 0.1017 0.3645 0.1465; 0.1367 0.3618 0.4062; 0.1102 0.3651 0.6527; 0.1434 0.3671 0.9006; 0.1555 0.6118 0.1116; 0.0853 0.6164 0.3838; 0.1643 0.6098 0.6283; 0.0822 0.6034 0.8680; 0.1130 0.8615 0.1562; 0.1438 0.8680 0.4040; 0.1074 0.8662 0.6509; 0.1436 0.8628 0.8958; 0.4120 0.1386 0.1292; 0.3340 0.1461 0.3758; 0.4160 0.1418 0.6290; 0.3432 0.1400 0.8786; 0.3621 0.3791 0.1416; 0.3977 0.3832 0.4023; 0.3587 0.3867 0.6499; 0.3938 0.3871 0.8966; 0.4080 0.6385 0.1337; 0.3449 0.6483 0.3869; 0.4141 0.6416 0.6317; 0.3360 0.6434 0.8795; 0.3591 0.8863 0.1515; 0.3940 0.8915 0.4002; 0.3593 0.8857 0.6506; 0.3926 0.8866 0.9006; 0.6587 0.1110 0.1304; 0.5860 0.1087 0.3793; 0.6660 0.1100 0.6295; 0.5923 0.1115 0.8797; 0.6070 0.3651 0.1493; 0.6441 0.3652 0.3994; 0.6083 0.3660 0.6496; 0.6417 0.3660 0.9001; 0.6583 0.6093 0.1296; 0.5878 0.6104 0.3791; 0.6640 0.6104 0.6296; 0.5871 0.6106 0.8808; 0.6059 0.8654 0.1483; 0.6433 0.8666 0.3992; 0.6081 0.8651 0.6508; 0.6407 0.8650 0.8998; 0.9010 0.1442 0.1401; 0.8341 0.1457 0.3817; 0.9175 0.1468 0.6272; 0.8439 0.1341 0.8845; 0.8538 0.3892 0.1489; 0.8915 0.3913 0.4013; 0.8590 0.3892 0.6519; 0.8903 0.3799 0.9009; 0.9108 0.6427 0.1297; 0.8337 0.6465 0.3756; 0.9130 0.6441 0.6244; 0.8379 0.6331 0.8835; 0.8513 0.8816 0.1528; 0.8927 0.8898 0.3992; 0.8570 0.8897 0.6462; 0.8855 0.8751 0.8926"}}, "notes_on_the_results": {"doubts": ["In LDA the band across the cation planes settled on another way than in r²SCAN+rVV10, so its top (114.8 meV per formula unit) isn't counted as this route's barrier."]}, "run_times": ["tighter r²SCAN+rVV10 relaxations of the phases in our DFT code, 6 runs (96 atoms): 40 to 159 s each on 8 vCPUs (AMD EPYC, Intel Xeon).", "one route's r²SCAN+rVV10 relaxations and elastic bands in our DFT code, with starts and steps from PET-MAD, 3 runs (96 atoms): 730 to 1,730 s each on 8 vCPUs (Intel Xeon).", "a search for paths with PET-MAD, and its r²SCAN+rVV10 saddles in our DFT code, 2 runs (96 atoms): 943 to 1,434 s each on 16 vCPUs (AMD EPYC).", "r²SCAN+rVV10 single points in our DFT code, with a search for lower electronic states and Bader charges (96 atoms): 1,087 s on 8 vCPUs (AMD EPYC).", "the phases, bands and saddle relaxed again in r²SCAN, in our DFT code, with steps from PET-MAD (96 atoms): 2,423 s on 8 vCPUs (AMD EPYC).", "tighter r²SCAN relaxations of the phases in our DFT code (96 atoms): 505 s on 8 vCPUs (Intel Xeon).", "r²SCAN single points in our DFT code, with a search for lower electronic states (96 atoms): 881 s on 8 vCPUs (AMD EPYC).", "the phases, bands and saddle relaxed again in PBEsol, in our DFT code, with steps from PET-MAD (96 atoms): 1,226 s on 8 vCPUs (AMD EPYC).", "tighter PBEsol relaxations of the phases in our DFT code (96 atoms): 212 s on 8 vCPUs (Intel Xeon).", "PBEsol single points in our DFT code, with a search for lower electronic states (96 atoms): 511 s on 8 vCPUs (AMD EPYC 9755).", "the phases, bands and saddle relaxed again in LDA, in our DFT code, with steps from PET-MAD (96 atoms): 1,302 s on 8 vCPUs (AMD EPYC).", "tighter LDA relaxations of the phases in our DFT code (96 atoms): 211 s on 8 vCPUs (Intel Xeon).", "LDA single points in our DFT code, with a search for lower electronic states (96 atoms): 606 s on 8 vCPUs (Intel Xeon).", "HSE06 single points in our DFT code, with a search for lower electronic states (96 atoms): 87 s on one H100.", "r²SCAN+rVV10 single points in our DFT code, with a search for lower electronic states and Berry phases (96 atoms): 1,515 s on 8 vCPUs (AMD EPYC).", "r²SCAN single points in our DFT code, with a search for lower electronic states and Berry phases (96 atoms): 2,141 s on 8 vCPUs (AMD EPYC).", "PBEsol single points in our DFT code, with a search for lower electronic states and Berry phases (96 atoms): 844 s on 8 vCPUs (AMD EPYC).", "LDA single points in our DFT code, with a search for lower electronic states and Berry phases (96 atoms): 2,826 s on 8 vCPUs (Intel Xeon)."]}